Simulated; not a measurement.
{"formula": "SnSe", "space_group": "Pnma", "property": "the electronic and static permittivities, Born charges and optical vibrations at Γ", "method": {"name": "the dielectric response, starting from the crystal as relaxed in r²SCAN+D4", "program": "our DFT code", "run_in": "r²SCAN+D4", "as_run": ["Our DFT code calculated the response to a field by perturbation theory in r²SCAN, and the vibrations at Γ from displacements in r²SCAN+D4, for the relaxed crystal."], "by_quantity": ["birefringence: r²SCAN, of the electrons alone, at long wavelengths; in size", "electronic permittivity: r²SCAN", "refractive index: r²SCAN, of the electrons alone, at long wavelengths"], "in_general": "Perturbation theory gives the electronic permittivity and, except in most magnets, the Born charges. Where it can't take the ground state's functional, another stands in. Harmonic vibrations give the ions' part. Against measurements, r²SCAN's electronic permittivity was typically 5% off (HSE06's 2%), at worst 31% high or 66% low, and the top frequency 3%. Across 120 crystals, r²SCAN's static permittivity was typically 4% off below 20, and 21% above. Our DFT code gives the electrons' response and force constants. A repeat uses VASP. Our own scripts take slopes where runs give only forces or Berry phases, impose symmetry and sum rules, find the modes, and apply Gonze and Lee's formulas.", "caveats": ["In our tests r²SCAN's ε∞ was 7% above measurement in GaAs, but 29% in Cu₂O, whose band edge has d states."]}, "notes": ["Our DFT code calculated the response to a field by perturbation theory in r²SCAN, and the vibrations at Γ from displacements in r²SCAN+D4, for the relaxed crystal."], "caution": "Some of these results are doubtful; see the notes after them.", "structure": {"cell": {"a": 11.668, "b": 4.122, "c": 4.654}, "sites": [["Sn", "4c", 0.1208, 0.25, 0.1235], ["Se", "4c", 0.3528, 0.25, 0.0149]], "relaxed_in": "r²SCAN+D4", "starting_structure": "a calculated one from the Materials Project"}, "values": {"electronic_permittivity": "13.63 (in r²SCAN)", "static_permittivity": 25.8, "refractive_index": "3.692 (in r²SCAN)", "birefringence": "0.194 (in r²SCAN)", "lowest_optical_vibration_at_Γ_in_cm⁻¹": 31, "highest_vibration_at_Γ_without_the_longitudinal_shift_in_cm⁻¹": 195, "highest_vibration_at_Γ_with_the_longitudinal_shift_in_cm⁻¹": 195}, "notes_on_the_results": {"notes": ["Electronic permittivity ε∞, with the ions held: 13.22 along a, 14.56 along b and 13.12 along c, with a mean of 13.63. Well below the gap and above the vibrations, the mean gives a refractive index of 3.692, and the birefringence is 0.194. Light that passes straight through the layers has indices of 3.622 and 3.815, which differ by 0.194. In r²SCAN, whose gaps are usually too narrow, the least direct gap is only 1.30 eV, so the index and the figures that follow from it may be too large. In our tests r²SCAN's ε∞ was 7% above measurement in GaAs, but 29% in Cu₂O, whose band edge has d states.", "Born charges in e, as means over directions: Sn +3.30 (principal values +2.76, +3.51 and +3.63), Se −3.30 (principal values −3.86, −3.63 and −2.41).", "Static permittivity, with the ions free and the cell held: 23.4 along a, 31.1 along b and 23.0 along c, with a mean of 25.8. For a field straight across the layers it is 23.4. Of the 12.2 that the ions add to the mean, 5.51 comes from the vibration at 122 cm⁻¹ (kinetic energy 60% Se and 40% Sn), 2.70 from that at 142 cm⁻¹ (62% Se and 38% Sn) and 1.57 from that at 151 cm⁻¹ (75% Se and 25% Sn). The lowest vibration that adds 0.1 or more is at 64 cm⁻¹ (71% Sn and 29% Se), and adds 0.22. The polar vibrations' mean frequency, weighted by what each adds and taken over inverse squares, is 120 cm⁻¹.", "Optical vibrations at Γ, without the longitudinal shift, run from 31 to 195 cm⁻¹, and number 21. The lowest one's kinetic energy is 63% Sn and 37% Se, and the highest one's 65% Se and 35% Sn. With the field that a long polar wave brings, the polar vibrations reach 192 cm⁻¹ at most, so the highest frequency is still the 195 of one that isn't polar."], "on_the_method": {"caveats": ["In r²SCAN, whose gaps are usually too narrow, the least direct gap is only 1.30 eV, so the index and the figures that follow from it may be too large."]}}, "run_times": {"this_calculation": ["Our DFT code, r²SCAN+D4 finite-difference Γ-point phonons with their ground state (8 atoms, 100 k-points): 1.8 min on 16 vCPUs (Intel Xeon).", "Our DFT code, r²SCAN DFPT permittivity and Born charges with their ground state (8 atoms, 100 k-points, 1,008-point k-mesh for the field's response in a reduced basis): 3.2 min on 16 vCPUs (Intel Xeon).", "Together these used 80 vCPU-minutes."]}}